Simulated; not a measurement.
{"formula": "SiP2", "space_group": "Pbam", "property": "point defect", "of": {"defect": "N on P's site", "site": ["P", "4h", 0.0422, 0.8849, 0.5]}, "method": {"name": "r²SCAN+rVV10 supercell at one k-point, searched from several starting structures in PBEsol, corrected for its size, and set against HSE06's band edges", "program": "VASP 6.6.1, with our DFT code for the band edges and the permittivity, and pydefect 0.10.1 for the correction", "known_error": "This sort of defect wasn't checked systematically, but donors' levels deeper than 0.1 eV were 0.4 eV from measured ones on average, and anion vacancies' 0.6 eV; formation energies were 0.5 eV off for Schottky and Frenkel pairs, nearly all in halides, and a like calculation of neutral oxygen vacancies was 0.8 eV off."}, "notes": ["Charges from +2 to −2 were calculated, in a supercell of 72 atoms whose images lie 9.9 Å apart. There, at one mean-value k-point, away from Γ, VASP relaxed 19 defect structures with PBEsol, and then, with r²SCAN+rVV10, the best at each charge that the defect held. A relaxation stops, often at its first step in the second functional, once it is predicted to gain under 4 meV more in the first or 8 meV in the second, and that gain is counted. One that runs out of steps may have up to 50 meV left. The size correction (after Kumagai and Oba) uses a static permittivity of 7.4 to 10.9 by axis. Of three sites it is on the one that is lowest at a charge of 0, by 0.07 and 1.46 eV in PBEsol. Its other charges were started only there, and on another site its levels may differ. Of the four sites that P has, only three were calculated.", "N₂ is taken as no richer than at 1000 K and 1 bar, and all else is at 0 K.", "An electron that might trap itself beside it wasn't sought. Only the nearest neighbours are listed, so longer bonds may be left out.", "The remaining notes are on the crystal's structure and ground state.", "The gap in r²SCAN+rVV10 is typically 20 to 30% too narrow, by our tests."], "caution": "Some of these results are doubtful; see the notes after them.", "values": {"host_band_gap_eV": 1.88, "stable_charges": [0], "transition_levels": [], "formation_energy_with_fermi_level_at_valence_band_top_eV": {"0": 1.14}, "formation_energy_with_fermi_level_in_mid_gap_eV": 1.14, "growth_for_these_energies": {"favours_the_defect": "most", "chemical_potentials_from_elements_at_0_K_eV": {"N": -2.02, "P": 0.0}, "in_equilibrium_with": ["elemental P", "solid Si₃N₄ from the Materials Project"]}}, "structure": {"cell": {"a": 9.917, "b": 14.535, "c": 3.439}, "sites": [["Si", "4g", 0.093, 0.1505, 0], ["Si", "4h", 0.1895, 0.7661, 0.5], ["P", "4g", 0.1709, 0.2959, 0], ["P", "4g", 0.2277, 0.5529, 0], ["P", "4h", 0.0422, 0.8849, 0.5], ["P", "4h", 0.1109, 0.6145, 0.5]], "relaxed_in": "r²SCAN+rVV10", "starting_structure": "a calculated one from the Materials Project"}, "ground_state": {"method": "r²SCAN+rVV10", "program": "our DFT code", "energy_above_hull_meV_per_atom": 23, "magnetic_order": "none"}, "notes_on_the_results": {"notes": ["Aligned by the mean electrostatic potential, HSE06's valence-band top lies 0.30 eV below r²SCAN+rVV10's, and its conduction-band bottom 0.17 eV above r²SCAN+rVV10's, whose gap is 1.41 eV with the supercell's settings. Unless it is said below, a deep level stays put while those edges move, so its depth changes by that edge's shift.", "The defect is neutral at every Fermi level, with no level in the gap.", "At a charge of 0, it has 3 Si at 1.80 Å, where P had 3 Si at 2.25 Å, and lies 0.7 Å off the site.", "With the Fermi level at the valence-band top, the formation energy is 4.72 eV at a charge of +2 and 5.23 eV at +1. By these runs those charges are never stable, and in a larger cell the defect may not keep them.", "The remaining notes are on the crystal's structure and ground state.", "The crystal lies 23 meV per atom above another structure of this formula, a measured one (COD 8104412) in space group Pa-3, whose strongest bonds, judged by their lengths, form a three-dimensional network."]}, "run_times": {"this_property": ["Our DFT code, r²SCAN single point (24 atoms, 20 k-points): 10 s on 4 vCPUs (AMD EPYC).", "Our DFT code, r²SCAN single point (24 atoms, 84 k-points): 7 s on 16 vCPUs (AMD EPYC).", "Our DFT code, r²SCAN single point with band energies, 2 runs (24 atoms, 20 k-points): 8 s (bands at 24 k-points) and 10 s (bands at 43 k-points) on 16 vCPUs (AMD EPYC).", "Our DFT code, r²SCAN single point with band energies, 2 runs (24 atoms): 11 s (20 k-points, bands at 7 k-points) and 17 s (42 k-points, bands at 4 k-points) on 4 vCPUs.", "Our DFT code, HSE06 single point with band energies (24 atoms, 32 k-points, bands at 4 k-points): 3.3 min on 32 vCPUs (Intel Xeon).", "Our DFT code, r²SCAN DFPT Γ-point phonons, permittivity and Born charges with their ground state (24 atoms, 60 k-points, further k-points of its own for the field's response): 89 s on 16 vCPUs (AMD EPYC).", "pydefect, finite-size charge corrections, 15 runs: 2 s each on 4 vCPUs (AMD EPYC), summing to 30 s.", "Its runs, timed or not, include those on the perfect crystal, and any on an element, but not those behind its hull of competing phases."]}}